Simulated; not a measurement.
{"formula": "In3GaAs4", "space_group": "P-43m", "property": "vacancy", "of": {"defect": "In vacancy", "ends_as": "As on In's site beside a vacancy of As", "charge": 0}, "method": {"name": "r²SCAN+rVV10 supercell, relaxed in a fixed cell", "program": "dft", "known_error": "In 25 pure metals the vacancy's energy was 0.3 eV from the measured one on average and up to 1.1 eV off, and five vacancies other than O's in compounds with a gap were 0.2 to 1.1 eV too low; no alloy or metallic compound was checked, and of magnetic compounds only two oxides, whose O vacancies were 0.3 and 0.9 eV too high."}, "notes": ["It is in a supercell of 64 atoms that repeats every 11.9 Å.", "In the compound the chemical potential of In is at most its element's, and wherever it is lower, the vacancy costs less by as much.", "This functional tends to spread electrons that may really be localised, with a distortion and a deep level, and no starting structure was made to localise a single one.", "Only the neutral defect was calculated, though in a crystal with a gap a charged one may cost less."], "caution": "Some of these results are doubtful; see the notes after them.", "values": {"formation_energy_with_its_atom_put_in_its_element_eV": 3.32, "the_same_with_no_atom_moved_eV": 4.13, "element_as": "fcc In (space group Fm-3m)", "change_of_net_moment_muB": 0.9}, "structure": {"cell": {"a": 5.973}, "sites": [["In", "3c", 0, 0.5, 0.5], ["Ga", "1a", 0, 0, 0], ["As", "4e", 0.2395, 0.2395, 0.2395]], "relaxed_in": "r²SCAN+rVV10", "starting_structure": "an ordered model of a disordered alloy, made by putting other elements into a structure from the Materials Project or the Crystallography Open Database and relaxing it with the learned potential PET-OMat"}, "ground_state": {"method": "r²SCAN+rVV10", "program": "dft", "energy_above_hull_meV_per_atom": 15, "magnetic_order": "none"}, "notes_on_the_results": {"notes": ["Relaxing moves the nearest atoms: 4 As by 0.12 to 2.51 Å inwards. One As atom moves into the empty site and leaves its own, so the defect is an antisite beside a vacancy of As. The distances that shorten by 0.4 Å or more, to under 3.6 Å, are 1 As–As from 4.40 to 2.49 Å, 2 As–As from 4.23 to 2.52 Å and 1 In–In from 4.22 to 3.04 Å.", "The crystal's gap in r²SCAN+rVV10 is 0.26 eV, and the vacancy leaves 1.0 electrons in the conduction band or near it. Electrons or holes crowd the band of so small a cell, and an estimate of that, 0.27 eV, has been taken off the energy. Even so, the vacancy's energy can lie 0.5 eV from a lone one's.", "A learned potential (PET-OMat) gave DFT its first guess, and found no other low minimum by pushing the atoms around this vacancy. Three further starting structures for DFT had a new bond between two of the vacancy's anions, or one anion moved into the empty site. One of the second kind gave the lowest form. Such a search can miss a still lower form. Also relaxed: the same site from its first guess, 0.32 eV higher (its largest move is As's 0.35 Å); the same site from a starting structure with bonded anions, 0.95 eV higher (its largest move is As's 0.91 Å and its shortest new contact is As–As at 2.59 Å). Part of that comparison is only on the relaxation's coarser k-points.", "The remaining notes are on the crystal's structure and ground state.", "In r²SCAN+rVV10, a gap as narrow as this crystal's is often half the real one, or less."]}, "run_times": {"this_property": ["The learned potential PET-OMat, relaxations of a supercell with a vacancy (63 atoms, 1 defect position): 26 s on 16 vCPUs (Intel Xeon).", "r²SCAN+rVV10 relaxation in a fixed cell, 10 runs (2×2×2 k-mesh): from 53 s (63 atoms, 5 steps) to 7.2 min (63 atoms, spin-polarised, 5 steps) on 16 vCPUs, summing to 24 min.", "r²SCAN+rVV10 single point, 14 runs (63 atoms, spin-polarised): from 56 s (2×2×2 k-mesh) to 5.8 min (32 k-points) on 16 vCPUs, summing to 30 min.", "r²SCAN+rVV10 single point, 3 runs: from 9 s (8 atoms, 4×4×4 k-mesh) to 14 min (63 atoms, 2×2×2 k-mesh, spin-polarised) on 4 vCPUs, summing to 23 min.", "Together these used 16 vCPU-hours.", "Its runs, timed or not, include those on the perfect crystal, but not any shared ones behind its element's energy."]}}